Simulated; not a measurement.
{"formula": "Ce(HSO4)3", "space_group": "P6_3", "property": "relaxed structure and formation energy", "method": {"name": "r²SCAN+U (U = 1 eV on Ce)", "program": "dft", "known_error": "On oxides and halides of Ce and uranium in our tests, it missed measured formation enthalpies by 0.04 eV per atom on average."}, "notes": ["The hull is built from a list of measured and predicted phases of these elements, in the same method. Most of those were relaxed by a learned potential and then loosely by DFT, which in a few left the potential's cell as it was.", "The energies of the metals with a U, and of O₂, F₂ and Cl₂, each have a shift that is fitted to measured formation enthalpies.", "A label such as O1 counts that element's sites, in the structure's order.", "The formation energy is relative to Ce's fitted energy, H₂ molecules, orthorhombic S₈ and O₂'s fitted energy.", "The electrons with a U may settle in several states, and this is the lowest that a search found in this cell. The moment on Ce is the spin alone, without the orbital moment, which opposes the spin and is usually larger.", "In our tests on UO₂, CeO₂ and CeF₃, the gap in r²SCAN+U was about 1 to 3 eV too narrow (against the measured gaps in Chen and Kaltsoyannis, J. Phys. Chem. C 126, 11426, 2022; Lukens et al., Chemical Science, 2023; and Itoh et al., Journal of Luminescence, 2009).", "r²SCAN+U can choose the wrong magnetic order, or give one to a crystal that really has none."], "caution": "Some of these results are doubtful; see the notes after them.", "structure": {"cell": {"a": 9.43, "c": 5.896}, "sites": [["Ce", "2b", "1/3", "2/3", 0], ["H", "6c", 0.0807, 0.2445, 0.1281], ["S", "6c", 0.0951, 0.6995, 0.5054], ["O", "6c", 0.0088, 0.8054, 0.5173], ["O", "6c", 0.0298, 0.4719, 0.0037], ["O", "6c", 0.1874, 0.7561, 0.293], ["O", "6c", 0.2032, 0.7447, 0.7007]], "relaxed_in": "r²SCAN+U (U = 1 eV on Ce)", "before_relaxation": {"source": "a calculated one from the Materials Project", "space_group": "P2_1", "cell": {"a": 9.736, "b": 5.959, "c": 9.774, "beta": 119.64}, "sites": [["Ce", "2a", 0.1668, 0, 0.3333], ["H", "2a", 0.2823, 0.6014, 0.9436], ["H", "2a", 0.3379, 0.1022, 0.7812], ["H", "2a", 0.4445, 0.1017, 0.1635], ["S", "2a", 0.0968, 0.0046, 0.6939], ["S", "2a", 0.1941, 0.5046, 0.0975], ["S", "2a", 0.4027, 0.5047, 0.5971], ["O", "2a", 0.0354, 0.5057, 0.9624], ["O", "2a", 0.0395, 0.2089, 0.7326], ["O", "2a", 0.0424, 0.8006, 0.7359], ["O", "2a", 0.0747, 0.0056, 0.5356], ["O", "2a", 0.2327, 0.7088, 0.193], ["O", "2a", 0.2364, 0.3002, 0.1931], ["O", "2a", 0.2838, 0.9945, 0.8149], ["O", "2a", 0.3071, 0.3002, 0.5438], ["O", "2a", 0.3073, 0.709, 0.5403], ["O", "2a", 0.3166, 0.495, 0.0317], ["O", "2a", 0.4605, 0.0059, 0.4256], ["O", "2a", 0.4672, 0.4951, 0.7837]]}}, "values": {"formation_energy_eV_per_atom": -1.806, "energy_above_hull_meV_per_atom": 0, "band_gap_eV": 2.03, "gap_is_direct": true, "least_direct_gap_eV": 2.03, "density_g_per_cm3": 3.15, "volume_Å3_per_atom": 11.95, "magnetic_order": "ferromagnetic", "kind_of_order_is_decided_in_this_method": false, "net_moment_μB_per_formula_unit": 1.0, "dimensions_of_bonding": 3, "is_polar": true, "nearest_neighbours_Å": {"H–O": 0.98, "S–O": 1.45, "Ce–O": 2.46}, "neighbours": {"Ce": "9 O (3 at 2.46, 3 at 2.51 and 3 at 2.60 Å) [CeO₉ tricapped trigonal prism]", "H": "1 O at 0.98 Å, facing 1 O at 1.93 Å (O–H···O 151°)", "S": "4 O (2 at 1.45, 1 at 1.47 and 1 at 1.57 Å)", "O1": "1 H at 0.98 Å and 1 S at 1.57 Å", "O2, O3 and O4": "1 S at 1.45 to 1.47 Å and 1 Ce at 2.46 to 2.60 Å"}, "lowest_mixture_of_other_formulas": [{"formula": "H2SO4", "space_group": "C2/c", "share_of_atoms": 0.553, "formation_energy_eV_per_atom": -1.277, "structure_is_from": "the Materials Project"}, {"formula": "Ce2(SO4)3", "space_group": "C2/c", "share_of_atoms": 0.447, "formation_energy_eV_per_atom": -2.426, "structure_is_by_analogy": true}], "energy_above_that_mixture_meV_per_atom": -15}, "notes_on_the_results": {"notes": ["DFT reaches this structure both by itself and after a learned potential has taken the relaxation's first steps. No distortion of lower symmetry was looked for, except any that an order of spins or orbitals brings, so the crystal may be unstable against one.", "The lowest orders that were compared lie within 1 meV per magnetic atom of each other, so in this method the crystal would order only below about 10 K, if at all, unless other pairs of spins couple more strongly.", "The crystal's relaxation began in space group P2_1 with 38 atoms in the primitive cell, and ended within 0.03 Å of the higher symmetry of space group P6_3.", "Through its 9 O, Ce shares corners with 9 S. Through its 4 O, S shares corners with 3 Ce.", "No other structure of this formula was found to lie lower.", "The magnetic order is undecided, since the lowest states are too close to rank with confidence.", "Occupations of the f shells' natural orbitals, out of 1 for each spin, with U = 1 eV on Ce: Ce, majority 1.00, 0.02, 0.01 × 5 and minority 0.01 × 6, 0.00.", "The band gap is direct, at Γ. Both edges of the gap belong to the majority spin. The conduction bands are as low at L, to within 0.01 eV."]}, "run_times": {"relaxation_and_ground_state": ["The learned potential PET-MAD, first guess at the structure, which DFT may not use (38 atoms): 26 s on 4 vCPUs (AMD EPYC).", "r²SCAN+U single point, 10 runs (spin-polarised): from 19 s (38 atoms, 24 k-points, light settings) to 5.5 min (38 atoms, 24 k-points) on 16 vCPUs, summing to 16 min.", "r²SCAN+U single point, 3 runs (38 atoms, light settings): from 94 s (12 k-points, spin-polarised) to 2.1 min (24 k-points) on 4 vCPUs (Intel Xeon), summing to 5.3 min.", "r²SCAN+U search for the lowest filling of the orbitals, 3 runs (38 atoms, 9 k-points, spin-polarised, light settings): 79 s to 3.5 min each on 4 vCPUs (Intel Xeon), summing to 6.8 min.", "r²SCAN+U relaxation, 7 runs (spin-polarised): from 5.7 min (38 atoms, 24 k-points, 10 steps) to 19 min (76 atoms, 48 k-points, 2 steps) on 16 vCPUs (Intel Xeon), summing to 74 min.", "r²SCAN+U single point with band energies, 2 runs (38 atoms, 96 k-points, spin-polarised): 3.1 min (bands at 14 k-points) and 4.7 min (bands at 74 k-points) on 16 vCPUs (Intel Xeon).", "Together these used 27 vCPU-hours."]}}